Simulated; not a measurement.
{"what": "The least recoil energy that knocks InF off a surface, as in sputtering and in the ion step of plasma atomic layer etching", "surface": "bare amorphous InGaZnO₄, then modified (O replaced by 2 F: 9 in the cell, or 7.7 per nm²)", "kick": "It's given to the group InF, led by its In, with ligands that it shared with its neighbours, along the outward normal. All its atoms get the same velocity, whereas a real collision usually hits one. Of a recoil of the In alone, only 86% would be the motion of the group as a whole, so its threshold could be quite different.", "series": "Other records change the material, its ending, the modifier, its coverage, the kicked atoms or the angle.", "method": "Born–Oppenheimer molecular dynamics in plane-wave PAW DFT, with r²SCAN in VASP, a cutoff of 400 eV and no dipole correction. It has Γ alone, Gaussian smearing of 0.08 eV, whose free energy it follows, and the PAW files F, Ga_d, H, In_d, O and Zn.", "search": "The kicked atoms are given one common velocity, and the rest start still, at 0 K. Velocity Verlet moves them on VASP's forces, with no thermostat and a time step that keeps each move under about 0.1 Å. As bonds stretch, the electrons are solved again from spin-polarised starts, and a lower state is taken. A trial near the threshold then goes back to about where that state became the lower. The energy that it still gains is added to the outward motion of the kicked atoms and their ligands. A trial ends once the leading atom has turned back, or has come clear, with whatever it carries, by 2.5 Å more than the covalent radii's sum and at least 4 Å, or by 0.8 Å less once it's over the whole slab and pulled by under 0.2 eV/Å. One that does neither in 1.6 ps or 700 steps, or that nears the slab's next image, counts as not leaving. One that is clear counts as leaving if it has energy to spare. That is its kinetic energy along the normal, less the binding that remains and the numerical drift of the total energy, of which a hot molecule, or one with atoms that weren't kicked, is charged only its rise's share. The binding comes from the slab and the fragment calculated apart, each neutral and as it stands. Kicks are tried until one that takes it off and one that doesn't lie within 6%. That assumes that a stronger kick never does less, which can fail where the atom runs into others or can take them with it. Where that seemed likely, a weaker kick was tried too.", "limits": "This is one site and one direction, and counts only the first flight. What leaves is taken to be neutral, and the electrons stay in their lowest state that was found. Their total spin is free to change, which a real flight may be too quick for, and would then cost more. There are no vibrations, which would spread the threshold, and no spin–orbit coupling, which would lower it for a heavy open-shell atom. It isn't the ion energy at which sputtering begins, since an ion passes on only part of its energy, and that has to be turned outwards.", "check_against_measurements": "Three thresholds in r²SCAN were checked against electron-beam damage. A threshold's largest part is the energy to free an atom, which was checked by 24 elements' cohesive energies, without zero-point or spin–orbit terms. In r²SCAN those are a mean of 0.36 eV (6%) off, and the differences between elements 0.51 eV (25%), of which 94% have the right sign. The three thresholds meet the marks that were set beforehand, and those differences miss theirs, of 20%. Neither check has a surface of this sort, so it's unchecked.", "slab": "Ga₁₂In₁₂Zn₁₂F₁₈H₆O₄₂, over 116 Å². The slab was cut from a glass that the learned potential PET-MAD-S 1.6 quenched from the melt, and that r²SCAN+rVV10 relaxed to zero stress. Its lower part is held, and carries three split water molecules. That potential placed the water, and annealed the slab, and r²SCAN+rVV10 then chose among several forms. Of the surface before its modification: This is one patch of 1.2 nm² of one glass, whose sites differ from each other and from other patches'. The modified layer is the lowest, in r²SCAN+rVV10 in our DFT code, of those that learned potentials proposed after 13,650 trial structures. A plasma leaves a layer that is less ordered, and often thicker. Its lattice is r²SCAN+rVV10's, from our DFT code. Its free atoms were relaxed in r²SCAN in VASP, to a largest force of 0.03 eV/Å.", "threshold_in_r²SCAN": {"eV": 9.26, "between_eV": [8.991, 9.486], "found": "where the spare energy vanishes, by interpolation", "the_In_leaves_just_above_it_as": "InF₃"}, "the_kicked_atoms": {"about": "In r²SCAN, before the kick. Bonds are judged by distance, up to 1.25 times the covalent radii's sum, but none is counted between a compound's cations, and only one for an H on a non-metal. Bader's charges scatter by about 0.1 e between like atoms.", "kicked_mass_Da": 133.8, "depth_of_the_In_under_the_highest_atom_Å": 1.78, "bonds_to_the_rest_Å": {"In–O": [2.13, 2.15], "In–F": [2.13, 2.15, 2.33], "F–Zn": [2.05]}, "bonds_within_the_group_Å": {"In–F": [2.06]}, "in_the_way": "Going straight, a kicked In would pass 1.62 Å from F 87. They're 2.15 Å apart at rest, and their covalent radii sum to 1.99. That atom is carried off too.", "Bader_charges_e": {"the_kicked_In": 2.09, "the_whole_group": 1.36, "mean_of_the_atoms_that_hold_it": {"F": -0.75, "O": -1.25, "Zn": 1.4}}, "the_slab's_gap_on_these_k_points_eV": 2.06}, "frozen_removal_energy": {"about": "The energy to take the kicked atoms far away with every atom frozen, theirs and the slab's, as single points on the r²SCAN structure. The slab and the free atoms are each neutral, and each the lowest that a few starting spins led to. The other methods start from r²SCAN's electronic states, and only rVV10 has long-range dispersion. Nothing relaxes, so it's more than a desorption energy.", "eV": {"r²SCAN": 9.36, "r²SCAN+rVV10": 9.72, "PBEsol": 8.84, "RPBE": 7.02, "HSE06": 9.15}, "the_methods": "agree that it costs energy", "spread_eV": 2.69, "spread_%_of_r²SCAN's": 28.8, "moments_in_r²SCAN_μB": {"free InF": 0, "the slab that is left": 2.0}}, "trials_in_r²SCAN": [{"kick_eV": 8.991, "outcome": "InF₃ comes clear, but would fall back", "after_fs": 510, "steps_calculated": 175, "highest_rise_of_the_group's_centre_Å": 4.32, "binding_that_remains_eV": 0.14, "spare_eV": -0.21, "drift_of_the_total_energy_%_of_the_kick": 3.9}, {"kick_eV": 9.486, "outcome": "InF₃ leaves", "after_fs": 353, "steps_calculated": 125, "highest_rise_of_the_group's_centre_Å": 4.96, "binding_that_remains_eV": 0.17, "spare_eV": 0.18, "drift_of_the_total_energy_%_of_the_kick": 3.5}, {"kick_eV": 10.42, "outcome": "InF₃ leaves", "after_fs": 202, "steps_calculated": 77, "highest_rise_of_the_group's_centre_Å": 4.34, "kinetic_energy_along_the_normal_eV": 1.38, "binding_that_remains_eV": 0.19, "spare_eV": 1.07, "drift_of_the_total_energy_%_of_the_kick": 1.9}, {"kick_eV": 13.4, "outcome": "InF₃ leaves", "after_fs": 164, "steps_calculated": 73, "highest_rise_of_the_group's_centre_Å": 4.78, "kinetic_energy_along_the_normal_eV": 3.87, "binding_that_remains_eV": 0.14, "spare_eV": 3.6, "drift_of_the_total_energy_%_of_the_kick": 1.4}], "the_slowest_flight_that_left": {"about": "In r²SCAN, after the kick of 9.486 eV. The rise, the kinetic energy and the pull are along the normal, for the centre of mass of the kicked atoms with any ligands that hung on them, less any that have broken away. Their moment is that within the PAW spheres, which hold only part of it.", "columns": ["fs", "rise_Å", "kinetic_energy_eV", "the_cell's_potential_energy_eV", "pull_back_eV_per_Å", "moment_μB"], "rows": [[15.22, 0.55, 8.1, 1.14, 4.19, 0.0], [31.8, 1.08, 6.2, 2.19, 2.85, 0.0], [48.55, 1.55, 4.99, 3.69, 2.44, 0.0], [66.69, 2.01, 3.8, 4.42, 2.77, 0.0], [90.94, 2.52, 2.42, 5.03, 2.41, 0.0], [121.6, 3.01, 1.42, 6.48, 0.43, 0.0], [157.57, 3.51, 1.04, 6.63, 2.23, 0.0], [214.37, 4.02, 0.41, 6.72, 0.53, 0.0], [289.99, 4.52, 0.38, 7.3, 1.09, 0.0]], "hardest_pull_eV_per_Å": 4.19, "at_a_rise_of_Å": 0.55, "as_InF₃_comes_clear": {"angle_from_the_normal_deg": 24, "kinetic_energy_of_its_sideways_motion_eV": 0.1, "kinetic_energy_of_its_rotation_and_vibration_eV": 0.74, "kinetic_energy_of_the_slab_eV": 1.33, "largest_move_of_an_atom_of_the_slab_Å": 0.84}}, "tests_of_the_method": {"The frozen removal energy in r²SCAN on a shifted 2×2 mesh": {"eV": 9.39, "difference_eV": 0.03, "difference_%": 0.4}}, "structure": {"about": "In Å, with atoms counted from 0.", "cell": [[10.829, 0.0, 0.0], [0.318, 10.751, 0.0], [0.0, 0.0, 25.3]], "symbols": ["O", "O", "Zn", "Zn", "O", "In", "In", "O", "O", "O", "Zn", "O", "O", "In", "Ga", "Ga", "O", "O", "O", "O", "O", "Zn", "O", "In", "In", "O", "O", "O", "O", "In", "O", "In", "Zn", "O", "Ga", "Zn", "In", "O", "Zn", "O", "O", "H", "H", "O", "H", "H", "O", "H", "H", "In", "O", "O", "O", "O", "Ga", "O", "O", "Zn", "O", "O", "Ga", "O", "O", "Ga", "Ga", "In", "Zn", "Zn", "In", "In", "Ga", "O", "Ga", "O", "Zn", "Zn", "O", "Ga", "Ga", "Ga", "F", "O", "F", "O", "O", "F", "F", "F", "F", "F", "F", "F", "F", "F", "O", "F", "F", "F", "F", "F", "F", "F"], "positions": [[8.868, 9.608, 3.05], [4.489, 2.702, 5.114], [3.717, 7.121, 3.902], [6.086, 3.032, 4.03], [6.423, 4.947, 3.963], [3.377, 4.463, 5.578], [2.622, 1.39, 5.402], [1.716, 3.176, 5.243], [3.888, 10.652, 4.162], [0.259, 7.92, 5.051], [0.766, 6.134, 4.088], [2.601, 5.678, 4.016], [10.501, 5.272, 5.447], [7.698, 0.346, 4.124], [4.83, 9.322, 5.173], [9.493, 8.29, 4.071], [5.386, 7.717, 4.442], [3.435, 8.628, 6.243], [8.09, 4.944, 6.619], [6.345, 10.305, 5.376], [8.415, 7.617, 5.45], [1.709, 9.127, 5.236], [9.246, 10.39, 5.787], [6.727, 6.307, 5.645], [10.23, 7.105, 6.838], [7.258, 2.042, 5.269], [2.184, 5.177, 7.183], [3.678, 0.929, 7.12], [9.913, 2.411, 6.734], [0.573, 3.853, 6.89], [4.987, 5.459, 6.582], [7.68, 9.351, 6.783], [4.381, 7.154, 7.381], [0.994, 0.127, 5.881], [10.218, 0.599, 6.681], [8.079, 2.971, 6.749], [5.629, 1.426, 6.6], [6.286, 7.765, 7.385], [2.419, 8.978, 7.968], [6.467, 2.804, 7.964], [10.09, 6.826, 2.95], [9.985, 6.903, 2.0], [9.552, 5.044, 5.396], [6.706, 1.677, 2.732], [6.159, 1.301, 2.038], [6.772, 5.285, 3.134], [2.513, 8.651, 3.381], [1.832, 8.44, 2.737], [3.297, 10.146, 3.561], [1.726, 5.959, 9.092], [0.676, 8.154, 8.096], [3.267, 7.365, 8.98], [10.443, 5.457, 8.191], [7.181, 5.729, 9.182], [10.307, 9.153, 9.197], [8.822, 8.255, 8.331], [6.605, 0.145, 8.027], [5.821, 4.598, 8.203], [2.531, 10.351, 9.29], [1.249, 2.38, 8.345], [2.636, 1.209, 8.615], [10.063, 0.092, 8.41], [8.898, 3.442, 9.582], [8.702, 4.95, 8.517], [7.15, 7.599, 9.176], [6.605, 1.418, 9.67], [4.006, 7.935, 10.822], [9.642, 0.412, 12.146], [2.166, 2.756, 11.603], [10.315, 1.912, 9.447], [5.365, 4.551, 11.413], [7.773, 7.911, 10.936], [8.146, 3.764, 11.439], [1.51, 4.511, 10.594], [0.368, 8.345, 12.37], [1.801, 10.491, 11.137], [10.685, 9.565, 10.902], [8.133, 6.573, 12.251], [6.892, 9.16, 12.05], [11.229, 5.282, 11.895], [5.255, -2.279, 9.709], [6.453, 3.043, 10.914], [11.233, 6.865, 10.565], [9.403, 5.182, 11.754], [6.96, 5.109, 12.216], [8.224, 10.222, 12.78], [5.079, 8.909, 12.25], [11.781, 3.827, 13.017], [11.966, 6.571, 12.987], [3.622, 2.109, 9.905], [7.086, 7.757, 13.379], [4.497, 6.216, 11.651], [2.387, 8.655, 11.669], [8.891, 2.38, 12.439], [11.297, 1.498, 11.192], [4.549, 4.677, 9.668], [0.393, 10.138, 13.284], [2.801, 0.887, 12.202], [8.852, 11.63, 10.374], [6.051, -0.078, 11.017], [9.564, 7.467, 13.074], [3.985, 3.641, 12.281]], "held_atoms": [0, 1, 2, 3, 4, 5, 6, 7, 8, 9, 10, 11, 12, 13, 14, 15, 16, 17, 18, 19, 20, 21, 22, 23, 24, 25, 26, 27, 28, 29, 30, 31, 32, 33, 34, 35, 36, 37, 38, 39, 40, 41, 42, 43, 44, 45, 46, 47, 48], "kicked_atoms": [68, 97], "direction_of_the_kick": [0, 0, 1], "moves_of_over_0.2_Å_by_the_end_of_the_trial_at_9.486_eV": {"In 49": [0.28, -0.35, 0.19], "O 50": [-0.06, 0.2, -0.13], "O 58": [0.21, -0.01, 0.12], "O 59": [0.27, 0.07, 0.05], "O 61": [0.24, 0.15, 0.09], "In 65": [-0.22, -0.08, -0.02], "Zn 66": [-0.34, 0.05, -0.02], "Zn 67": [-0.23, -0.18, -0.11], "In 68": [-0.58, 0.23, 4.9], "In 69": [0.45, 0.36, 0.28], "Ga 70": [0.18, 0.32, -0.47], "O 73": [-0.28, -0.35, -0.02], "Zn 75": [-0.42, -0.12, -0.33], "O 76": [-0.2, -0.28, -0.03], "Ga 78": [-0.19, -0.09, -0.11], "F 80": [-0.14, -0.51, 0.13], "O 81": [-0.07, 0.14, -0.16], "F 82": [0.3, -0.12, 0.1], "F 85": [-0.25, -0.02, -0.12], "F 86": [-0.17, -0.16, -0.03], "F 87": [0.48, -0.62, 1.47], "F 88": [-0.06, -0.32, 0.15], "F 89": [0.69, -0.36, -0.31], "F 91": [-0.34, -0.13, -0.31], "F 92": [-0.18, 0.1, 0.16], "O 94": [-0.31, -0.28, 0.28], "F 95": [-0.23, -0.09, -0.27], "F 96": [-0.3, -0.26, 0.01], "F 97": [-1.32, 4.05, 5.27], "F 98": [-0.29, 0.05, 0.02], "F 99": [-0.33, -0.16, -0.12], "F 101": [-1.65, -1.85, 5.46]}}, "run_times": ["r²SCAN relaxation in VASP (102 atoms): 1,001 s on 32 vCPUs (AMD EPYC).", "single point in VASP (r²SCAN), 8 runs (98 to 102 atoms): 208 to 1,435 s each on 32 vCPUs (AMD EPYC, Intel Xeon).", "single points of a free atom or molecule in VASP, in several spin states (r²SCAN), 5 runs (2 to 4 atoms): 41 to 95 s each on 16 vCPUs (AMD EPYC).", "a leg of a r²SCAN trajectory in VASP, 10 runs (102 atoms): 201 to 4,855 s each on 32 vCPUs (AMD EPYC, Intel Xeon).", "single points in VASP (r²SCAN, r²SCAN+rVV10, PBEsol, RPBE), 2 runs (100 to 102 atoms): 208 to 801 s each on 32 vCPUs (AMD EPYC, Intel Xeon).", "single points of a free atom or molecule in VASP, in several spin states (r²SCAN, r²SCAN+rVV10, PBEsol, RPBE) (2 atoms): 66 s on 16 vCPUs (Intel Xeon).", "r²SCAN single point in VASP, with Bader's charges by critic2 (102 atoms): 136 s on 32 vCPUs (AMD EPYC).", "single points in VASP (r²SCAN, HSE06), 2 runs (100 to 102 atoms): 1,481 to 2,234 s each on 32 vCPUs (AMD EPYC).", "single points of a free atom or molecule in VASP, in several spin states (r²SCAN, HSE06) (2 atoms): 79 s on 16 vCPUs (AMD EPYC)."]}